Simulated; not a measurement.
{"material": "amorphous Al₄₆La₃₆Hf₁₈ oxide", "nominal_atomic_percent": {"Al": 17.76, "Hf": 6.95, "La": 13.9, "O": 61.39}, "how_its_cells_were_made": "The learned potential PET-MAD-S 1.6 cooled 6 melts of about 101 atoms (starting temperature 3500 to 4000 K) at 78 to 89 K/ps, with its pressure corrected to DFT's, to 45% of their starting temperature, and then to 300 K in a few ps. VASP, in r²SCAN+rVV10 without spin, then relaxed each glass's atoms and volume at 0 K. Springs kept the hot anions from pairing. So fast a quench leaves more disorder than a real glass has, and the composition may really crystallise or unmix.", "cell": "Number 5 of 6. One cell's values scatter about the glass's.", "atoms_in_the_cell": {"Al": 18, "Hf": 7, "La": 14, "O": 62}, "structure": {"method": "A learned potential's quench, last relaxed in r²SCAN+rVV10 by our DFT code.", "cubic_cell_side_angstrom": 11.218, "positions_angstrom": {"Al": [[8.49, 2.07, 5.06], [7.01, 1.33, 0.78], [0.32, 6.09, 6.79], [7.36, 7.91, 7.87], [9.28, 0.67, 10.62], [4.33, 11.16, 10.44], [2.08, 8.67, 9.43], [2.42, 7.13, 3.81], [2.79, 7.43, 6.63], [1.9, 1.37, 3.83], [11.18, 3.76, 4.33], [4.36, 2.31, 1.68], [5.84, 7.26, 6.07], [10.22, 7.88, 3.21], [6.18, 3.31, 3.34], [9.41, 0.39, 7.6], [1.31, 7.61, 1.56], [10.61, 8.78, 7.67]], "Hf": [[2.81, 3.0, 9.64], [5.8, 4.7, 0.68], [4.35, 8.57, 0.93], [6.88, 10.24, 9.51], [10.3, 9.01, 11.01], [0.41, 5.78, 10.28], [5.42, 10.87, 2.79]], "La": [[3.04, 3.83, 6.23], [7.89, 9.75, 5.48], [8.23, 5.21, 5.25], [2.28, 4.5, 1.91], [9.53, 11.14, 2.51], [4.53, 6.26, 9.07], [0.87, 9.88, 5.06], [4.4, 11.05, 6.52], [6.32, 2.67, 8.32], [10.52, 3.26, 8.13], [1.72, 0.03, 0.87], [9.32, 3.99, 1.59], [8.34, 5.69, 9.56], [7.37, 7.15, 2.34]], "O": [[8.94, 1.67, 0.87], [5.2, 0.11, 8.88], [8.77, 10.12, 10.29], [3.11, 9.66, 10.53], [9.87, 9.27, 4.22], [7.7, 5.55, 0.65], [1.69, 2.9, 7.97], [2.97, 7.37, 2.1], [10.47, 10.38, 6.9], [10.84, 5.69, 8.34], [6.96, 8.12, 9.5], [0.65, 0.26, 3.18], [2.93, 8.66, 7.88], [2.74, 8.27, 5.07], [1.55, 4.1, 10.61], [5.08, 0.99, 0.65], [6.94, 7.35, 4.75], [10.06, 4.35, 10.51], [7.01, 3.04, 4.97], [7.78, 10.91, 7.69], [5.73, 10.46, 4.69], [2.67, 1.94, 2.28], [0.36, 7.84, 6.52], [5.53, 9.83, 10.98], [2.03, 5.88, 7.03], [4.34, 6.56, 6.51], [6.84, 6.32, 7.3], [9.56, 8.61, 1.69], [10.05, 7.13, 10.47], [5.73, 8.78, 2.29], [2.18, 6.96, 9.95], [0.95, 8.97, 0.62], [6.16, 4.6, 9.93], [9.51, 3.17, 4.14], [5.27, 1.68, 3.17], [7.2, 11.16, 1.89], [7.37, 1.0, 10.26], [2.92, 1.09, 10.26], [5.01, 6.61, 0.4], [10.69, 11.1, 0.3], [0.2, 3.92, 2.61], [0.64, 6.13, 1.05], [2.42, 5.45, 4.11], [9.34, 1.8, 6.57], [9.37, 6.41, 3.46], [9.01, 8.11, 7.48], [2.61, 0.29, 5.05], [4.67, 4.0, 2.5], [4.7, 2.08, 6.77], [7.02, 4.93, 3.19], [4.09, 3.45, 0.17], [10.84, 4.88, 5.72], [0.32, 9.04, 9.18], [9.96, 1.16, 9.09], [1.34, 2.74, 4.78], [8.39, 0.49, 4.41], [0.77, 7.84, 3.26], [8.22, 3.94, 7.94], [3.62, 10.22, 1.98], [4.07, 4.11, 8.51], [6.78, 2.97, 1.47], [6.13, 8.8, 6.95]]}}, "density": {"method": "The volume that VASP's r²SCAN+rVV10 gave after the learned potential's quench.", "known_error": "It was 4% from the measured density (root mean square) in 45 oxide glasses and dense films.", "g_per_cm3": 5.49}, "thermal_conductivity": {"method": "Calculated by the harmonic theory of Allen and Feldman, in r²SCAN+rVV10 without spin, by our plane-wave PAW DFT code. That relaxed the cell's atoms again at its volume, to 0.003 eV/Å, and found its force constants by perturbation theory, at 500 eV and Γ. They were interpolated to 4×4×4 wavevectors, with the long-ranged forces of the Born charges. A mode's diffusivity sums its couplings to the others by the heat flux, and we gave that sum's delta function a Gaussian's standard deviation of 1.1 meV, which is four spacings of the lower half of the modes. The modes have Bose–Einstein statistics, and the structure is frozen at every temperature. Anharmonicity, the long free paths of sound waves, any electrons' heat and a film's interfaces are left out.", "known_error": "It usually reads low, and it failed its check on films. For about 55 bulk oxide glasses at room temperature, it gave a median 0.8 of the measured value, and 0.65 to 1.1 for eight in ten. About a quarter of those were measured as diffusivities, which we multiplied by our own heat capacities. For 19 oxide and nitride films the median was 0.8 too, but that range was 0.5 to 1.6, and it predicted the changes between one laboratory's films no better than assuming none. In–Zn and In–Ga–Zn oxides read 0.45 to 0.75, and no oxide of Hf or Zr could be checked. Other temperatures are nearly unchecked, and the cold values can be much lower still, as Si₃N₄'s was at 100 K.", "at_300_k_w_per_m_k": 0.782, "along_x_y_and_z_at_300_k_w_per_m_k": [0.871, 0.731, 0.744], "by_temperature_w_per_m_k": {"100 K": 0.377, "150 K": 0.531, "200 K": 0.643, "250 K": 0.724, "300 K": 0.782, "400 K": 0.855, "500 K": 0.896, "600 K": 0.92}}, "dielectric_response": {"method": "Perturbation theory in r²SCAN+rVV10 by our DFT code, on a shifted 2×2×2 mesh, with the ions' part from the harmonic modes at Γ. One soft mode can dominate that part in a cell.", "known_error": "These weren't themselves checked against measurements. In 356 oxide cells both constants were a median 2% above those of a method in VASP, whose static constant erred by about 25% against measured oxides. That one was 1.6 to 1.8 times too high for five of nine films with much La or Zr, and only 0.4 to 0.6 of the four highest measured constants, those of Nb₂O₅, SrTa₂O₆, LaLuO₃ and a bismuth borate.", "electronic_dielectric_constant": 3.56, "static_dielectric_constant": 16.7, "mean_born_charges_e": {"Al": 2.68, "Hf": 4.78, "La": 4.03, "O": -2.23}}, "run_times": ["r²SCAN+rVV10 relaxation, perturbation theory with a field and Allen–Feldman sums in our DFT code (101 atoms): 645 s on 16 vCPUs (AMD EPYC)."]}